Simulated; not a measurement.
{"formula": "Ca3As2", "space_group": "P-3m1", "property": "large polarons", "method": {"name": "r²SCAN+rVV10, by Fröhlich's model and Feynman's solution of it, from the band masses, the Born charges and the vibrations at Γ, with the response to a field in r²SCAN", "program": "dft", "known_error": "In our tests on six simple semiconductors and halides, the electrons' coupling lay within 20% of the value that follows from measurements in five (listed by Devreese, arXiv:cond-mat/0004497) and was half of it in CuCl (whose measured phonon we took from memory), and holes, edges of d or f bands and compounds of Pb, Bi or Po weren't tested."}, "notes": ["Spin–orbit coupling is left out. Where an edge is made of the levels of As, other than s levels, it can change that carrier's mass severalfold, and the other values change with the mass.", "Masses are in electron masses, at the polar phonons' energy from each band edge, and α is the Fröhlich coupling. The model leaves out short-range forces, which can trap a carrier whatever its α.", "The remaining notes are on the crystal's structure and ground state.", "The gap in r²SCAN+rVV10 is typically 20 to 30% too narrow, by our tests."], "caution": "Some of these results are doubtful; see the notes after them.", "structure": {"cell": {"a": 4.787, "c": 7.043}, "sites": [["Ca", "1a", 0, 0, 0], ["Ca", "2d", "1/3", "2/3", 0.3379], ["As", "2d", "1/3", "2/3", 0.7732]], "relaxed_in": "r²SCAN+rVV10", "starting_structure": "a calculated one from the Alexandria database"}, "values": {"electron_frohlich_coupling": 1.38, "electron_polaron_binding_meV": 39, "electron_polaron_mass_m_e": 0.92, "hole_frohlich_coupling": 1.34, "hole_polaron_binding_meV": 39, "hole_polaron_mass_m_e": 0.73, "mean_longitudinal_polar_phonon_meV": 28}, "ground_state": {"method": "r²SCAN+rVV10", "program": "dft", "energy_above_hull_meV_per_atom": 22, "magnetic_order": "none"}, "notes_on_the_results": {"notes": ["ε∞ is 7.00 and ε₀ is 14.6, and 1/ε∞ − 1/ε₀, as a mean over directions, is 0.0736. The longitudinal polar modes that screen most lie between 21 and 33 meV.", "Electrons, at K: the conductivity mass is 0.71, and α uses ⟨√m⟩² = 0.72. Summed over the polar modes, α is 1.38, and with a mean phonon of 28 meV the length √(ħ/2mω) is 13.8 Å. The polaron is bound by 39.2 meV, and its mass is 0.92.", "Holes, at Γ: the conductivity mass is 0.49, and α uses ⟨√m⟩² = 0.71. Summed over the polar modes, α is 1.34, and with a mean phonon of 28 meV the length √(ħ/2mω) is 13.8 Å. The polaron is bound by 38.6 meV, and its mass is 0.73. With the band's anisotropy, the coupling is taken to add to the polaron's mass as α = 2.08 would in a round band. By direction and band, the masses run from about 0.18 to 1.9 or more, so one mass stands for them only roughly.", "With so narrow a calculated gap, ε∞ and a light band's mass can be far off, and the polarons' values with them.", "The remaining notes are on the crystal's structure and ground state.", "The crystal lies 22 meV per atom above another structure of this formula, one from our own calculations in space group Pnma."]}, "run_times": {"this_property": ["r²SCAN+rVV10 finite-difference Γ-point phonons with their ground state (5 atoms, 144 k-points): 17 s on 16 vCPUs (AMD EPYC).", "r²SCAN DFPT permittivity and Born charges with their ground state (5 atoms, 144 k-points, further k-points of its own for the field's response): 28 s on 4 vCPUs (AMD EPYC).", "r²SCAN+rVV10 single point with band energies, 3 runs (5 atoms, 100 k-points): from 5 s (bands at 6 k-points) to 9 s (bands at 56 k-points) on 4 vCPUs (AMD EPYC), summing to 22 s.", "Together these used 7.9 vCPU-minutes."]}}